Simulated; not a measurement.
{"formula": "LaCu2Al9", "space_group": "I4_1/amd", "property": "plasma frequency and Fermi velocity", "method": {"name": "r²SCAN", "program": "The DFT code and BoltzTraP2 26.3.1", "known_error": "In our tests on 28 metals, its plasma frequencies missed the measured ones by 13% in the median and were mostly too high, most of all in the magnets Fe and FeSn, at 1.7 and 2.6 times the measured."}, "notes": ["BoltzTraP2 interpolated the bands from 2376 irreducible k-points. The sums over the Fermi surface are at 300 K, without spin–orbit coupling. The plasma frequency is Drude's, unscreened. All electrons are taken to have one mean free path λ, which isn't calculated. Correlations that make electrons heavier are left out."], "values": {"plasma_frequency_eV": 4.15, "rms_fermi_velocity_1e5_m_per_s": 4.95, "resistivity_times_mean_free_path_1e-16_ohm_m2": 15.5, "lowest_plasma_frequency_eV": 3.53, "highest_plasma_frequency_eV": 5.17, "resistivity_times_mean_free_path_along_best_axis_1e-16_ohm_m2": 10.5, "resistivity_times_mean_free_path_along_worst_axis_1e-16_ohm_m2": 20.4}, "structure": {"origin_choice": 2, "cell": {"a": 10.693, "c": 7.058}, "sites": [["La", "4a", 0, 0.75, 0.125], ["Cu", "8d", 0, 0, 0.5], ["Al", "4b", 0, 0.25, 0.375], ["Al", "32i", 0.1234, 0.0491, 0.1857]], "relaxed_in": "r²SCAN", "starting_structure": "a calculated one from the Alexandria database"}, "ground_state": {"method": "r²SCAN", "program": "dft", "energy_above_hull_meV_per_atom": 49, "magnetic_order": "none"}, "notes_on_the_results": {"notes": ["The plasma frequency is 3.53 eV in the ab plane and 5.17 along c, with a root mean square of 4.15. On their own k-mesh, these sums have 0.45 states per eV and atom at the Fermi level.", "The resistivity times λ is 20.4 × 10⁻¹⁶ Ω m² in the ab plane and 10.5 along c, with a harmonic mean of 15.5."]}, "run_times": {"this_property": ["r²SCAN single point with band energies, 13 runs (24 atoms, 108 k-points): from 9 s (bands at 29 k-points) to 63 s (bands at 792 k-points) on 16 vCPUs (AMD EPYC), summing to 8.0 min.", "BoltzTraP2, band interpolation and Boltzmann transport, 6 runs (24 atoms): from 3 s (9 bands, 29 irreducible k-points) to 50 s (10 bands, 2,376 irreducible k-points) on 4 vCPUs (AMD EPYC), summing to 78 s.", "Together these used 2.2 vCPU-hours."]}}